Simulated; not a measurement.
{"formula": "Tc", "space_group": "P6_3/mmc", "property": "sound speeds, the Debye temperature, and rough estimates of the thermal conductivity", "method": {"name": "Christoffel's equation for sound, starting from the crystal as relaxed in r²SCAN", "program": "VASP 6.6.1", "run_in": "r²SCAN", "by_quantity": ["Debye temperature, longitudinal speed of sound, transverse speed of sound: r²SCAN, from the elastic constants"], "in_general": "The elastic constants, from strained cells in the ground state's own method, give the speeds and the Debye temperature. Cahill's model gives the conductivity of a glass, and Slack's formula a rough one for the crystal, with no scattering calculated and the anharmonicity guessed from Poisson's ratio. In our test on 51 measured crystals, with r²SCAN's elastic constants, Slack's was typically off by a factor of 2.6, either way. The ground state's own program gives the stresses. Our own scripts fit the elastic constants to them, and apply the published formulas."}, "values": {"longitudinal_sound_speed_of_a_polycrystal_in_km/s": 6.57, "shear_sound_speed_of_a_polycrystal_in_km/s": 3.39, "Debye_mean_of_the_sound_speeds_in_km/s": 3.79, "highest_sound_speed_in_any_direction_in_km/s": 7.07, "lowest_sound_speed_in_any_direction_in_km/s": 3.15, "acoustic_impedance_of_a_polycrystal_in_MRayl": 75.2, "Debye_temperature_from_the_elastic_constants_in_K": 465, "least_lattice_thermal_conductivity_at_300_K_by_Cahill's_model_in_W/(m_K)": 1.07, "lattice_thermal_conductivity_at_300_K_by_Slack's_formula_in_W/(m_K)": null}, "structure": {"cell": {"a": 2.736, "c": 4.383}, "sites": [["Tc", "2c", "1/3", "2/3", 0.25]], "relaxed_in": "r²SCAN", "starting_structure": "a measured one from the Crystallography Open Database"}, "notes_on_the_results": {"notes": ["Sound, from the elastic constants by VASP's r²SCAN: in a polycrystal 6.57 km/s lengthwise and 3.39 in shear, from a bulk modulus of 318 GPa, a shear modulus of 132 GPa and a density of 11.44 g/cm³. Its acoustic impedance is 75.2 MRayl.", "The three waves' speeds in km/s are 6.66, 3.33 and 3.15 along a; 7.07, 3.15 and 3.15 along c. Over all directions they range from 3.15 to 7.07.", "Debye temperature: 465 K, from a mean speed of 3.79 km/s, which is over the single crystal's directions and weights the slowest waves most.", "Cahill's model gives 1.07 W/(m K) at 300 K for the conductivity that its lattice would have as a glass, which is roughly the least that it could have.", "In r²SCAN it is a metal, whose electrons carry and scatter heat, so Slack's estimate is left out."]}, "run_times": {"this_calculation": ["The learned potential PET-OMat, finite-difference Hessian to precondition DFT's relaxation, 4 runs (2 atoms): 1 to 10 s each on 4 vCPUs (AMD EPYC), summing to 22 s.", "VASP, r²SCAN relaxation in a fixed cell for the elastic constants, 2 runs (2 atoms, 17,100 k-points, 1 step): 51 s to 2.9 min each on 16 vCPUs (AMD EPYC).", "VASP, r²SCAN relaxation in a fixed cell for the elastic constants, 2 runs (2 atoms, 17,100 k-points): 29 min (11 steps) and 31 min (7 steps) on 32 vCPUs.", "Together these used 33 vCPU-hours."]}}